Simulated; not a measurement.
{"formula": "CaAl2TiO6", "space_group": "C2/c", "property": "elastic stiffness", "method": {"name": "r²SCAN, from the stresses under small strains with the atoms relaxed, at 0 K", "program": "dft", "known_error": "In our tests of r²SCAN on semiconductors and insulators without moments, the bulk modulus was typically 6% from the measured one (167 crystals), and the shear modulus 4%, mostly too high (57)."}, "notes": ["The remaining notes are on the crystal's structure and ground state.", "In a wide-gap oxide of Ti, V, Nb, Ta, Mo or W, the gap in r²SCAN is typically 0 to 15% below the measured edge of absorption, by our tests."], "caution": "Some of these results are doubtful; see the notes after them.", "values": {"bulk_modulus_GPa": null, "shear_modulus_GPa": null, "young_modulus_GPa": null, "poisson_ratio": null, "elastically_stable": null, "elastic_constants_GPa": null, "density_g_per_cm3": 3.17}, "structure": {"cell": {"a": 8.692, "b": 10.685, "c": 5.974, "beta": 115.89}, "sites": [["Ca", "4e", 0, 0.1068, 0.25], ["Al", "8f", 0.1294, 0.4266, 0.1718], ["Ti", "4e", 0, 0.8047, 0.25], ["O", "8f", 0.099, 0.267, 0.0576], ["O", "8f", 0.1193, 0.45, 0.4632], ["O", "8f", 0.1326, 0.0817, 0.6887]], "relaxed_in": "r²SCAN", "starting_structure": "a calculated one from the Alexandria database"}, "ground_state": {"method": "r²SCAN", "program": "dft", "energy_above_hull_meV_per_atom": 93, "magnetic_order": "none"}, "notes_on_the_results": {"notes": ["A strain of about 1% moves atoms by up to 0.26 Å, too far for the stresses to be taken as linear in it, so there are no reliable elastic constants. The crystal is very soft along that motion, or unstable. Atoms of the site Ca move furthest, one of them roughly along [101], under the strain ε₅ = +1.5%, ε₆ = −1.5% (x along a and y in the plane of a and b).", "A linear fit to the stresses all the same gives, in GPa, C₁₁ = 218, C₁₂ = 61.5, C₁₃ = 62.3, C₂₂ = 148, C₂₃ = 84.2, C₃₃ = 207, C₄₄ = 41.0, C₅₅ = 66.6, C₆₆ = −6.5, C₁₅ = −40.6, C₂₅ = 1.9, C₃₅ = −13.9, C₄₆ = 52.0 (atoms relaxed under strains of about 1%, x along a and y in the plane of a and b). By those the crystal would be mechanically unstable, but such a fit can't show that it is. These numbers may be far off, and don't count as results."]}, "run_times": {"this_property": ["r²SCAN relaxation in a fixed cell for the elastic constants, 8 runs (20 atoms, 80 k-points): from 15 s (5 steps) to 42 s (8 steps) on 16 vCPUs (AMD EPYC), summing to 3.4 min."]}}